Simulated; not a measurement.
{"formula": "CrNi14Cu", "space_group": "P4/mmm", "property": "orbital make-up of the electronic states", "method": {"name": "r²SCAN, with Löwdin's projections of the states", "program": "our DFT code", "known_error": "In our tests on 61 crystals, our DFT code and VASP agreed within 0.05 eV on a centre and 1 point on a share nine times in ten, but another choice of orbitals often changes a share by 10 to 60% of itself, and typically moves a centre by 0.1 eV, or by 0.3 for an early metal's d and 0.7 for a metal's p."}, "notes": ["Our DFT code projects the states on free atoms' orbitals, made orthogonal by Löwdin's method, and our own script averages over energy, so counts and shares are approximate.", "A shell's centre is the mean energy of the middle 80% of its filled states, over all its element's atoms, and its marks are the means around their 10% and 90% points. Its count includes its share of the bonds, so a formally empty shell has one too.", "Energies are from the Fermi level, and states are counted down to −12 eV, or −17 for Cr 3d. A shell may have gaps between its marks, so its centre is a mean and needn't be a level. Weight in a distant band can pull a mark far out, and the centre too.", "Densities of states are of both spins, and are converged to about 5%, except beside narrow peaks and in dips. Those at the Fermi level are averaged over about 0.1 eV, so beside a steep edge they take in its tail.", "The rest of the states lies in shells that aren't named, such as most elements' outer s, or in no orbital, as between the atoms. Most metals' empty p shells aren't projected on, so their neighbours' counts and shares take in part of that weight.", "The remaining notes are on the crystal's structure and ground state.", "r²SCAN puts the magnetic metals Cr, Fe and Co too low in energy beside many of their compounds, so one that has been made can seem unstable, most of all where that element is among its competing phases.", "r²SCAN can give a metal moments that are too large, or that the real one lacks, and can choose the wrong order."], "caution": "The crystal's structure or ground state is in some doubt; see the notes after the results.", "values": {"filled_shells": {"Cr 3d": {"electrons_per_atom": 5.1, "centre_eV": -2.69, "lower_mark_eV": -4.8, "upper_mark_eV": -0.5}, "Ni 3d": {"electrons_per_atom": 8.8, "centre_eV": -2.25, "lower_mark_eV": -4.2, "upper_mark_eV": -0.7}, "Cu 3d": {"electrons_per_atom": 9.7, "centre_eV": -2.93, "lower_mark_eV": -4.4, "upper_mark_eV": -1.1}}, "states_at_the_fermi_level_per_eV_per_atom": 1.12, "mean_states_per_eV_per_atom_in_ranges_from_the_fermi_level": {"−1.5 to 0 eV": 1.82, "−0.3 to 0 eV": 1.2, "0 to 0.3 eV": 1.07, "0 to 1.5 eV": 0.68}, "shares_at_the_fermi_level_percent": {"Ni 3d": 85, "Cr 3d": 6, "Cu 3d": 2, "the rest": 8}, "states_at_the_fermi_level_per_eV_per_atom_of_its_element": {"Cr 3d": 1.03, "Ni 3d": 1.08, "Cu 3d": 0.3}}, "structure": {"cell": {"a": 4.945, "c": 7.007}, "sites": [["Cr", "1a", 0, 0, 0], ["Ni", "1b", 0, 0, 0.5], ["Ni", "1d", 0.5, 0.5, 0.5], ["Ni", "2e", 0, 0.5, 0.5], ["Ni", "2f", 0, 0.5, 0], ["Ni", "8r", 0.2501, 0.2501, 0.254], ["Cu", "1c", 0.5, 0.5, 0]], "relaxed_in": "r²SCAN", "starting_structure": "a calculated one from the Alexandria database"}, "ground_state": {"method": "r²SCAN", "program": "our DFT code", "energy_above_hull_meV_per_atom": 34, "magnetic_order": "ferrimagnetic", "kind_of_order_is_decided_in_this_method": false}, "notes_on_the_results": {"notes": ["Within 1.5 eV of the Fermi level the density of states, per eV and atom and averaged over about 0.1 eV, is highest (2.64) at −1.00 eV. Within 1.5 eV of the Fermi level it is lowest (0.35) at +0.75 eV.", "The remaining notes are on the crystal's structure and ground state.", "The magnetic order is undecided, since the lowest states are too close to rank with confidence."]}, "run_times": {"this_property": ["Our DFT code, r²SCAN single point with density of states (16 atoms, 245 k-points, 1,690-point k-mesh for the density of states, spin-polarised): 1.8 min on 16 vCPUs (Intel Xeon)."]}}